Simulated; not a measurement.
{"material": "amorphous Zn₀.₆Y₀.₄O₀.₇₃N₀.₃₁ on InGaSb₂", "family": "amorphous insulators on silicon, germanium and other cubic channels", "design": {"channel": "InGaSb2", "host": "Zn", "guest": "Y", "share": 0.4, "nitrogen": 0.3}, "what": "one periodic stack of amorphous Zn₀.₆Y₀.₄O₀.₇₃N₀.₃₁ and InGaSb₂(001), with two interfaces", "formula": "Ga24In24Y40Zn60N34O81Sb40", "method": "A stack is periodic, with two abrupt interfaces on InGaSb₂(001), and has no native oxide, interlayer, hydrogen or fixed charge. Both of the channel's faces end in Ga and In. The insulator has just enough extra anions to take the electrons of the faces' cut bonds. The channel is an unstrained, ordered cell of eight atoms, and not a random alloy. The insulator was melted and quenched between the faces by the learned potential PET-MAD, with every mass set to 25 u, under restraints that keep the channel whole, its back bonds free of anions, the anions apart and the film unpolarised. Then r²SCAN relaxed it for up to about eight steps at one k-point, with the channel's inner planes held, and lined up the two sides by the potentials at their atoms. The insulator's edges are medians over 6 cells of the glass alone, which PET-MAD quenched and r²SCAN relaxed. They are from PBE0 with 1/ε∞ of exact exchange, in one snapshot of PET-MAD's zero-point and 300 K vibrations. The channel's edges are HSE06's at r²SCAN's lattice, with the valence edge raised as spin–orbit coupling raises r²SCAN's. The code is our DFT code, but for the channel's lattice and spin–orbit shift and the glass's ε∞, which are VASP's.", "check_against_measurements": {"summary": "This method failed its check, against internal photoemission from one group on 12 channels and photoemission from seven groups on silicon. Between channels, a change in the insulator's conduction edge over the channel's valence edge was 0.68 eV off (root mean square), where 0.5 was allowed and predicting no change gives 0.70. A change of insulator was 0.69 eV off for electrons, against 0.64, and 0.87 for holes, against 0.92. Without silica, both were about twice as far off as predicting no change. Against internal photoemission, the conduction edges of insulators other than silica lay 0.5 eV too low on silicon, on average, and 0.5 eV too high on germanium. Barriers for holes were 0.7 eV too high on average, and Al₂O₃'s and HfO₂'s on silicon 0.9 to 2.3 eV too high. Nine of the alloy channels weren't compared, SiGe among them. The channel's gap, which the barrier for electrons subtracts, is unchecked, as are the density, the permittivity and the bonds.", "properties": {}}, "caveats": ["The potential feels no long-range field, and it sets where the ions near the interface end up, and so the interface's dipole. Melting eight pairs again in r²SCAN moved their mean barriers by up to 0.7 eV, and the standard errors leave that out.", "A stack has a gap if r²SCAN gives it over 0.3 eV at its one k-point. The others are averaged in, and the mean is unsound if they are the majority.", "By our own rule, a cell is partly crystallised if its cations' strongest Bragg peak is over half a perfect crystal's. Glassy ones have 0.15 to 0.4 of it, and some lie between.", "The hybrid's gaps of these glasses can miss those of real films by about 2 eV either way. Silica's is 9.9 eV against a measured 8.9 (Afanas'ev and Stesmans, 2000)."], "caution": "Some of these results are doubtful; see the notes after them.", "this_stack": {"electron_barrier_ev": 1.267, "hole_barrier_ev": 1.637, "r2scan_gap_at_one_k_point_ev": 0.942}, "mean_of_all_stacks": {"electron_barrier_ev": 1.271, "hole_barrier_ev": 1.633, "percent_with_a_gap": 90.0}, "partly_crystallised": false, "strongest_bragg_peak_of_the_cations": 0.115, "mean_atom_of_the_channel_faces": {"bonds_to_insulator_anions": 2.062, "bonds_to_insulator_cations": 0.312, "bonds_along_the_face": 0.0, "share_with_under_four_bonds": 0.0}, "largest_force_left_ev_angstrom": 0.082, "quench_ps": 14.7, "structure_from_learned_potential": {"lattice_angstrom": [[12.697, 0.0, 0.0], [0.0, 12.697, 0.0], [0.0, 0.0, 38.069]], "sites_fractional": [["Ga", 0.958, 0.9693, 0.4278], ["In", 0.2814, 0.286, 0.426], ["Ga", 0.0325, 0.4987, 0.4146], ["In", 0.2, 0.739, 0.4091], ["Ga", 0.5003, 0.0053, 0.415], ["In", 0.6914, 0.2073, 0.4171], ["Ga", 0.5047, 0.4488, 0.4211], ["In", 0.7969, 0.7651, 0.4181], ["Sb", 0.1316, 0.3637, 0.3752], ["Sb", 0.3729, 0.128, 0.3782], ["Sb", 0.0855, 0.8857, 0.3742], ["Sb", 0.382, 0.6185, 0.3834], ["Sb", 0.6157, 0.3628, 0.3712], ["Sb", 0.8798, 0.1258, 0.3842], ["Sb", 0.6196, 0.86, 0.3767], ["Sb", 0.8939, 0.6165, 0.3744], ["Ga", 0.9974, 0.2444, 0.3359], ["In", 0.2456, 0.9986, 0.335], ["Ga", 0.9956, 0.746, 0.3315], ["In", 0.2546, 0.5035, 0.3348], ["Ga", 0.4902, 0.2413, 0.3328], ["In", 0.7543, 0.0012, 0.3366], ["Ga", 0.4954, 0.7422, 0.3357], ["In", 0.751, 0.5006, 0.3334], ["Sb", 0.1164, 0.125, 0.2918], ["Sb", 0.3836, 0.375, 0.2918], ["Sb", 0.1164, 0.625, 0.2918], ["Sb", 0.3836, 0.875, 0.2918], ["Sb", 0.6164, 0.125, 0.2918], ["Sb", 0.8836, 0.375, 0.2918], ["Sb", 0.6164, 0.625, 0.2918], ["Sb", 0.8836, 0.875, 0.2918], ["Ga", 0.0, 0.0, 0.2502], ["In", 0.25, 0.25, 0.2502], ["Ga", 0.0, 0.5, 0.2502], ["In", 0.25, 0.75, 0.2502], ["Ga", 0.5, 0.0, 0.2502], ["In", 0.75, 0.25, 0.2502], ["Ga", 0.5, 0.5, 0.2502], ["In", 0.75, 0.75, 0.2502], ["Sb", 0.1164, 0.375, 0.2085], ["Sb", 0.3836, 0.125, 0.2085], ["Sb", 0.1164, 0.875, 0.2085], ["Sb", 0.3836, 0.625, 0.2085], ["Sb", 0.6164, 0.375, 0.2085], ["Sb", 0.8836, 0.125, 0.2085], ["Sb", 0.6164, 0.875, 0.2085], ["Sb", 0.8836, 0.625, 0.2085], ["Ga", 0.0, 0.25, 0.1668], ["In", 0.25, 0.0, 0.1668], ["Ga", 0.0, 0.75, 0.1668], ["In", 0.25, 0.5, 0.1668], ["Ga", 0.5, 0.25, 0.1668], ["In", 0.75, 0.0, 0.1668], ["Ga", 0.5, 0.75, 0.1668], ["In", 0.75, 0.5, 0.1668], ["Sb", 0.1164, 0.125, 0.1251], ["Sb", 0.3836, 0.375, 0.1251], ["Sb", 0.1164, 0.625, 0.1251], ["Sb", 0.3836, 0.875, 0.1251], ["Sb", 0.6164, 0.125, 0.1251], ["Sb", 0.8836, 0.375, 0.1251], ["Sb", 0.6164, 0.625, 0.1251], ["Sb", 0.8836, 0.875, 0.1251], ["Ga", 0.9943, 0.0058, 0.0833], ["In", 0.2474, 0.2591, 0.0798], ["Ga", 0.0021, 0.4946, 0.0829], ["In", 0.2549, 0.7517, 0.0815], ["Ga", 0.4953, 0.0038, 0.0804], ["In", 0.7479, 0.2573, 0.0826], ["Ga", 0.4962, 0.5011, 0.0829], ["In", 0.7431, 0.7601, 0.0805], ["Sb", 0.1157, 0.3875, 0.0348], ["Sb", 0.3853, 0.1394, 0.0353], ["Sb", 0.1356, 0.907, 0.0442], ["Sb", 0.3891, 0.6238, 0.0375], ["Sb", 0.6202, 0.3885, 0.0394], ["Sb", 0.8865, 0.1409, 0.0395], ["Sb", 0.6028, 0.8804, 0.0344], ["Sb", 0.8947, 0.6319, 0.0433], ["Ga", 0.0171, 0.2406, 0.9912], ["In", 0.2204, 0.0576, 0.9914], ["Ga", 0.0321, 0.7638, 0.0099], ["In", 0.2135, 0.5583, 0.9934], ["Ga", 0.5239, 0.2502, 0.9937], ["In", 0.7129, 0.057, 0.0026], ["Ga", 0.5098, 0.7129, 0.9848], ["In", 0.7252, 0.5551, 0.0012], ["Zn", 0.1583, 0.9206, 0.704], ["Zn", 0.3953, 0.0242, 0.8366], ["Zn", 0.5152, 0.2362, 0.5678], ["O", 0.1171, 0.6083, 0.4334], ["Y", 0.5118, 0.3718, 0.6363], ["O", 0.9589, 0.6126, 0.6824], ["O", 0.6254, 0.1592, 0.7752], ["O", 0.0518, 0.9874, 0.465], ["O", 0.0303, 0.9267, 0.9011], ["Zn", 0.3817, 0.4429, 0.5673], ["O", 0.9649, 0.3262, 0.955], ["Y", 0.8764, 0.4182, 0.8075], ["O", 0.8994, 0.6213, 0.9236], ["Y", 0.9061, 0.4521, 0.9209], ["O", 0.1785, 0.8051, 0.6679], ["O", 0.4412, 0.3284, 0.441], ["Zn", 0.3542, 0.9495, 0.7561], ["Zn", 0.7429, 0.7897, 0.7198], ["O", 0.0511, 0.8847, 0.8032], ["N", 0.0511, 0.0135, 0.6879], ["Y", 0.1012, 0.5849, 0.8606], ["Zn", 0.7293, 0.6194, 0.9249], ["O", 0.99, 0.7331, 0.8653], ["N", 0.4197, 0.7055, 0.675], ["O", 0.707, 0.3294, 0.8139], ["Y", 0.5228, 0.6099, 0.507], ["O", 0.3954, 0.1659, 0.8198], ["Zn", 0.6158, 0.4216, 0.944], ["O", 0.4327, 0.921, 0.7986], ["O", 0.0597, 0.5072, 0.6213], ["Y", 0.7574, 0.872, 0.6154], ["O", 0.679, 0.7513, 0.6433], ["O", 0.9261, 0.168, 0.8925], ["O", 0.5075, 0.542, 0.6259], ["O", 0.1423, 0.5514, 0.5077], ["N", 0.8174, 0.0047, 0.6495], ["Zn", 0.1657, 0.1509, 0.8416], ["O", 0.3707, 0.6865, 0.5054], ["Zn", 0.2288, 0.4251, 0.906], ["O", 0.8918, 0.2456, 0.8149], ["O", 0.0767, 0.4312, 0.8955], ["Zn", 0.6669, 0.7088, 0.8268], ["Y", 0.9947, 0.6151, 0.4845], ["Y", 0.5418, 0.2681, 0.812], ["Zn", 0.2351, 0.5957, 0.7889], ["N", 0.8407, 0.9, 0.4499], ["O", 0.1177, 0.3638, 0.549], ["Zn", 0.0844, 0.1261, 0.4757], ["O", 0.7208, 0.0869, 0.8859], ["O", 0.9052, 0.7608, 0.6255], ["O", 0.8295, 0.8331, 0.9117], ["Zn", 0.6655, 0.6185, 0.5725], ["Zn", 0.3113, 0.6539, 0.9184], ["N", 0.6981, 0.6482, 0.8747], ["Zn", 0.8558, 0.8403, 0.4989], ["O", 0.0951, 0.708, 0.5847], ["O", 0.9096, 0.3447, 0.585], ["Zn", 0.5779, 0.1286, 0.489], ["O", 0.6936, 0.5326, 0.5193], ["Zn", 0.5452, 0.6852, 0.7069], ["N", 0.2793, 0.5177, 0.9435], ["Zn", 0.1392, 0.3639, 0.805], ["O", 0.4392, 0.9021, 0.4438], ["Zn", 0.2478, 0.301, 0.6811], ["Zn", 0.4792, 0.3595, 0.895], ["Y", 0.6233, 0.3768, 0.4992], ["N", 0.544, 0.6932, 0.561], ["N", 0.5947, 0.8259, 0.7276], ["O", 0.61, 0.1494, 0.9714], ["Zn", 0.8699, 0.654, 0.8047], ["Zn", 0.5394, 0.822, 0.7739], ["Y", 0.8021, 0.6272, 0.6516], ["O", 0.7914, 0.3873, 0.7436], ["O", 0.1387, 0.7086, 0.9781], ["O", 0.2958, 0.5623, 0.5705], ["Y", 0.265, 0.6965, 0.7149], ["N", 0.5386, 0.06, 0.6744], ["O", 0.9897, 0.7737, 0.51], ["Y", 0.7811, 0.2137, 0.7664], ["Y", 0.9648, 0.3662, 0.6372], ["Zn", 0.4799, 0.5799, 0.7871], ["Zn", 0.1209, 0.354, 0.7353], ["Y", 0.5511, 0.1842, 0.7247], ["Zn", 0.3255, 0.1972, 0.8831], ["Y", 0.0683, 0.6893, 0.6431], ["Y", 0.7082, 0.5403, 0.7508], ["Zn", 0.8944, 0.0965, 0.6188], ["O", 0.8293, 0.4222, 0.6696], ["O", 0.3917, 0.7387, 0.9574], ["N", 0.2466, 0.9507, 0.9484], ["O", 0.4225, 0.0736, 0.594], ["O", 0.7262, 0.192, 0.7086], ["O", 0.7396, 0.3157, 0.5373], ["Zn", 0.5587, 0.0768, 0.6206], ["Y", 0.42, 0.4292, 0.7269], ["O", 0.7501, 0.476, 0.95], ["Zn", 0.1131, 0.1241, 0.6601], ["O", 0.8455, 0.6666, 0.4604], ["N", 0.6193, 0.754, 0.4855], ["N", 0.082, 0.3622, 0.6857], ["O", 0.172, 0.136, 0.5678], ["Y", 0.662, 0.4687, 0.8525], ["O", 0.5609, 0.4909, 0.9005], ["Y", 0.8206, 0.1976, 0.5072], ["Zn", 0.4259, 0.9294, 0.5795], ["Zn", 0.5614, 0.8105, 0.4452], ["O", 0.8222, 0.4044, 0.8716], ["Y", 0.5244, 0.7212, 0.6234], ["N", 0.3362, 0.3473, 0.8807], ["Zn", 0.2595, 0.8111, 0.9653], ["O", 0.9391, 0.8091, 0.9762], ["Y", 0.8988, 0.9009, 0.7802], ["O", 0.4935, 0.4487, 0.8201], ["Zn", 0.988, 0.066, 0.7271], ["Y", 0.3513, 0.8544, 0.4926], ["N", 0.1481, 0.2085, 0.798], ["Zn", 0.0055, 0.165, 0.7923], ["O", 0.5997, 0.2757, 0.8747], ["Y", 0.8622, 0.0076, 0.9088], ["Zn", 0.7212, 0.3418, 0.6936], ["Zn", 0.8367, 0.7281, 0.8739], ["N", 0.8863, 0.8365, 0.7236], ["Zn", 0.1473, 0.4795, 0.6658], ["O", 0.1888, 0.2233, 0.4664], ["Zn", 0.8125, 0.9981, 0.5494], ["O", 0.5141, 0.2371, 0.515], ["Zn", 0.1049, 0.86, 0.4927], ["O", 0.7996, 0.7847, 0.8107], ["N", 0.6062, 0.0761, 0.4414], ["Y", 0.5829, 0.1412, 0.9121], ["N", 0.4046, 0.319, 0.5918], ["Zn", 0.5491, 0.6478, 0.8884], ["N", 0.1129, 0.6664, 0.7495], ["O", 0.7113, 0.6396, 0.7038], ["N", 0.2484, 0.8625, 0.7391], ["Zn", 0.3907, 0.4306, 0.9538], ["O", 0.3643, 0.4138, 0.6712], ["O", 0.9936, 0.2181, 0.5048], ["Zn", 0.3766, 0.5639, 0.6555], ["O", 0.5694, 0.5065, 0.459], ["N", 0.616, 0.2211, 0.6081], ["N", 0.7993, 0.8504, 0.5499], ["Zn", 0.149, 0.8027, 0.7746], ["Zn", 0.3964, 0.3538, 0.4904], ["N", 0.21, 0.8881, 0.5289], ["N", 0.0221, 0.4029, 0.7688], ["Zn", 0.3852, 0.6819, 0.5642], ["O", 0.7795, 0.9909, 0.9577], ["Y", 0.3128, 0.1985, 0.7699], ["O", 0.9535, 0.5664, 0.5383], ["O", 0.46, 0.2935, 0.7603], ["O", 0.7183, 0.0528, 0.5065], ["N", 0.1016, 0.1464, 0.9638], ["Y", 0.1268, 0.5297, 0.5665], ["Zn", 0.742, 0.2144, 0.5831], ["O", 0.72, 0.2699, 0.4668], ["O", 0.8839, 0.5925, 0.7545], ["Y", 0.0236, 0.2263, 0.5651], ["O", 0.2998, 0.9178, 0.8599], ["N", 0.1871, 0.128, 0.8881], ["Y", 0.2585, 0.5936, 0.4733], ["N", 0.6496, 0.6785, 0.9682], ["N", 0.9076, 0.079, 0.7661], ["O", 0.3429, 0.5801, 0.754], ["Zn", 0.1945, 0.0141, 0.5478], ["Y", 0.8286, 0.4632, 0.5553], ["Y", 0.7912, 0.2335, 0.862], ["Zn", 0.3116, 0.7858, 0.6449], ["N", 0.8611, 0.1266, 0.5672], ["N", 0.4976, 0.3314, 0.9521], ["O", 0.435, 0.0789, 0.8905], ["O", 0.5657, 0.3405, 0.6934], ["O", 0.9736, 0.5571, 0.8227], ["O", 0.743, 0.5491, 0.8074], ["Y", 0.6116, 0.8496, 0.5385], ["Zn", 0.973, 0.707, 0.7265], ["O", 0.463, 0.925, 0.5288], ["Zn", 0.0472, 0.5553, 0.7753], ["Y", 0.9221, 0.7175, 0.5676], ["N", 0.527, 0.7111, 0.8077], ["Zn", 0.9107, 0.9321, 0.6834], ["O", 0.2168, 0.7273, 0.8207], ["Y", 0.1126, 0.3663, 0.4921], ["Zn", 0.5576, 0.9351, 0.6991], ["O", 0.2144, 0.7747, 0.4627], ["N", 0.2627, 0.1633, 0.6593], ["O", 0.4638, 0.4501, 0.522], ["O", 0.2213, 0.6023, 0.6645], ["N", 0.2107, 0.4858, 0.8234], ["Y", 0.0618, 0.2422, 0.9134], ["O", 0.2678, 0.3255, 0.7334], ["O", 0.0145, 0.1937, 0.6265], ["Zn", 0.7224, 0.9895, 0.4576], ["Y", 0.3771, 0.7775, 0.8354], ["Y", 0.9346, 0.4655, 0.7166], ["Zn", 0.3246, 0.9812, 0.907], ["O", 0.4107, 0.6838, 0.8813], ["O", 0.596, 0.9152, 0.5963], ["Y", 0.3019, 0.1849, 0.6019], ["Zn", 0.7255, 0.644, 0.486], ["O", 0.1708, 0.7069, 0.8984], ["Zn", 0.713, 0.0888, 0.672], ["N", 0.7933, 0.5903, 0.5927], ["Y", 0.0124, 0.7564, 0.9256], ["O", 0.9939, 0.4507, 0.4587], ["O", 0.2698, 0.4177, 0.4688], ["Zn", 0.1263, 0.0238, 0.9244], ["Zn", 0.3466, 0.4362, 0.8384], ["N", 0.3493, 0.8029, 0.5962], ["O", 0.5422, 0.5482, 0.7395], ["Y", 0.12, 0.8511, 0.8553], ["Y", 0.7765, 0.823, 0.965], ["Zn", 0.2098, 0.7999, 0.5713], ["Zn", 0.3807, 0.0924, 0.6796], ["O", 0.3902, 0.0869, 0.7337]]}, "structure_after_r2scan": {"lattice_angstrom": [[12.697, 0.0, 0.0], [0.0, 12.697, 0.0], [0.0, 0.0, 38.069]], "sites_fractional": [["Ga", 0.961, 0.9579, 0.428], ["In", 0.2776, 0.2795, 0.4239], ["Ga", 0.0315, 0.4964, 0.4139], ["In", 0.2026, 0.735, 0.4093], ["Ga", 0.5048, 0.9944, 0.416], ["In", 0.695, 0.1979, 0.4189], ["Ga", 0.5097, 0.4476, 0.4211], ["In", 0.7933, 0.7532, 0.4191], ["Sb", 0.1299, 0.3609, 0.3742], ["Sb", 0.3784, 0.1228, 0.3793], ["Sb", 0.0888, 0.8805, 0.3739], ["Sb", 0.3845, 0.6153, 0.3839], ["Sb", 0.6191, 0.3544, 0.3724], ["Sb", 0.8819, 0.1196, 0.3848], ["Sb", 0.6206, 0.8539, 0.3769], ["Sb", 0.8936, 0.6134, 0.3738], ["Ga", 0.9954, 0.2427, 0.3356], ["In", 0.2468, 0.9997, 0.3354], ["Ga", 0.9948, 0.7447, 0.3312], ["In", 0.2544, 0.5025, 0.335], ["Ga", 0.49, 0.2405, 0.3329], ["In", 0.753, 0.9986, 0.337], ["Ga", 0.4942, 0.7405, 0.3355], ["In", 0.7482, 0.4971, 0.3338], ["Sb", 0.1164, 0.125, 0.2918], ["Sb", 0.3836, 0.375, 0.2918], ["Sb", 0.1164, 0.625, 0.2918], ["Sb", 0.3836, 0.875, 0.2918], ["Sb", 0.6164, 0.125, 0.2918], ["Sb", 0.8836, 0.375, 0.2918], ["Sb", 0.6164, 0.625, 0.2918], ["Sb", 0.8836, 0.875, 0.2918], ["Ga", 0.0, 0.0, 0.2502], ["In", 0.25, 0.25, 0.2502], ["Ga", 0.0, 0.5, 0.2502], ["In", 0.25, 0.75, 0.2502], ["Ga", 0.5, 0.0, 0.2502], ["In", 0.75, 0.25, 0.2502], ["Ga", 0.5, 0.5, 0.2502], ["In", 0.75, 0.75, 0.2502], ["Sb", 0.1164, 0.375, 0.2085], ["Sb", 0.3836, 0.125, 0.2085], ["Sb", 0.1164, 0.875, 0.2085], ["Sb", 0.3836, 0.625, 0.2085], ["Sb", 0.6164, 0.375, 0.2085], ["Sb", 0.8836, 0.125, 0.2085], ["Sb", 0.6164, 0.875, 0.2085], ["Sb", 0.8836, 0.625, 0.2085], ["Ga", 0.0, 0.25, 0.1668], ["In", 0.25, 0.0, 0.1668], ["Ga", 0.0, 0.75, 0.1668], ["In", 0.25, 0.5, 0.1668], ["Ga", 0.5, 0.25, 0.1668], ["In", 0.75, 0.0, 0.1668], ["Ga", 0.5, 0.75, 0.1668], ["In", 0.75, 0.5, 0.1668], ["Sb", 0.1164, 0.125, 0.1251], ["Sb", 0.3836, 0.375, 0.1251], ["Sb", 0.1164, 0.625, 0.1251], ["Sb", 0.3836, 0.875, 0.1251], ["Sb", 0.6164, 0.125, 0.1251], ["Sb", 0.8836, 0.375, 0.1251], ["Sb", 0.6164, 0.625, 0.1251], ["Sb", 0.8836, 0.875, 0.1251], ["Ga", 0.9935, 0.0065, 0.0836], ["In", 0.2477, 0.2594, 0.08], ["Ga", 0.0003, 0.4958, 0.0831], ["In", 0.2553, 0.7516, 0.0822], ["Ga", 0.4947, 0.003, 0.0808], ["In", 0.7506, 0.2553, 0.0826], ["Ga", 0.4964, 0.4994, 0.0832], ["In", 0.744, 0.7593, 0.081], ["Sb", 0.1141, 0.3871, 0.0357], ["Sb", 0.3854, 0.1376, 0.0365], ["Sb", 0.1354, 0.9062, 0.0453], ["Sb", 0.3889, 0.6227, 0.0388], ["Sb", 0.6207, 0.3863, 0.0405], ["Sb", 0.8861, 0.1371, 0.0391], ["Sb", 0.6008, 0.8767, 0.0356], ["Sb", 0.8941, 0.6322, 0.043], ["Ga", 0.0182, 0.2399, 0.9921], ["In", 0.2217, 0.0545, 0.9927], ["Ga", 0.0325, 0.7639, 0.0106], ["In", 0.2151, 0.5562, 0.9949], ["Ga", 0.5246, 0.2472, 0.9951], ["In", 0.7114, 0.0506, 0.0036], ["Ga", 0.5119, 0.7129, 0.9865], ["In", 0.7262, 0.5507, 0.002], ["Zn", 0.1601, 0.9123, 0.7056], ["Zn", 0.3989, 0.0187, 0.8381], ["Zn", 0.528, 0.2152, 0.5725], ["O", 0.1088, 0.6104, 0.4334], ["Y", 0.5163, 0.3665, 0.6389], ["O", 0.9623, 0.6046, 0.6838], ["O", 0.6241, 0.152, 0.7778], ["O", 0.0518, 0.9801, 0.4655], ["O", 0.0301, 0.9246, 0.9022], ["Zn", 0.3785, 0.4217, 0.5694], ["O", 0.9673, 0.3253, 0.9561], ["Y", 0.8766, 0.412, 0.8082], ["O", 0.8947, 0.6215, 0.9308], ["Y", 0.908, 0.4529, 0.9229], ["O", 0.1772, 0.796, 0.6694], ["O", 0.4351, 0.3327, 0.4403], ["Zn", 0.3535, 0.9425, 0.7586], ["Zn", 0.744, 0.7779, 0.7186], ["O", 0.0485, 0.8766, 0.8047], ["N", 0.052, 0.0063, 0.6902], ["Y", 0.1048, 0.5844, 0.8604], ["Zn", 0.7293, 0.6154, 0.926], ["O", 0.9897, 0.7268, 0.8677], ["N", 0.42, 0.6992, 0.676], ["O", 0.7082, 0.3227, 0.8162], ["Y", 0.5149, 0.593, 0.5102], ["O", 0.3921, 0.1655, 0.8245], ["Zn", 0.617, 0.4163, 0.9458], ["O", 0.4348, 0.9159, 0.801], ["O", 0.0559, 0.4975, 0.6212], ["Y", 0.7594, 0.8585, 0.6167], ["O", 0.6849, 0.7436, 0.6483], ["O", 0.9287, 0.1655, 0.8949], ["O", 0.5138, 0.5344, 0.6287], ["O", 0.1343, 0.5422, 0.5078], ["N", 0.8231, 0.9928, 0.65], ["Zn", 0.1625, 0.1442, 0.8441], ["O", 0.3651, 0.6749, 0.5067], ["Zn", 0.2291, 0.4253, 0.9072], ["O", 0.8934, 0.2403, 0.8168], ["O", 0.0772, 0.4325, 0.8972], ["Zn", 0.6633, 0.6999, 0.8282], ["Y", 0.9831, 0.6039, 0.4844], ["Y", 0.5421, 0.2631, 0.8141], ["Zn", 0.2313, 0.588, 0.7888], ["N", 0.8445, 0.8856, 0.4495], ["O", 0.1096, 0.3572, 0.5491], ["Zn", 0.0888, 0.1183, 0.4755], ["O", 0.7242, 0.0831, 0.8875], ["O", 0.9058, 0.7485, 0.6256], ["O", 0.8309, 0.8315, 0.9118], ["Zn", 0.6578, 0.5945, 0.5751], ["Zn", 0.3121, 0.6521, 0.9199], ["N", 0.6982, 0.6434, 0.8763], ["Zn", 0.8531, 0.8287, 0.499], ["O", 0.0953, 0.6992, 0.5848], ["O", 0.8981, 0.3272, 0.5873], ["Zn", 0.5866, 0.1041, 0.4919], ["O", 0.6851, 0.5114, 0.5217], ["Zn", 0.5409, 0.6782, 0.7089], ["N", 0.2794, 0.5169, 0.9451], ["Zn", 0.1372, 0.3585, 0.8066], ["O", 0.4412, 0.8946, 0.4456], ["Zn", 0.2484, 0.2953, 0.6817], ["Zn", 0.4793, 0.3541, 0.8974], ["Y", 0.6183, 0.3532, 0.5023], ["N", 0.5385, 0.6716, 0.5627], ["N", 0.5966, 0.816, 0.729], ["O", 0.6093, 0.1452, 0.9731], ["Zn", 0.8676, 0.6463, 0.8061], ["Zn", 0.5395, 0.8149, 0.7753], ["Y", 0.8037, 0.6159, 0.6532], ["O", 0.7921, 0.3783, 0.746], ["O", 0.1402, 0.7059, 0.9805], ["O", 0.2948, 0.543, 0.5711], ["Y", 0.2638, 0.6885, 0.7156], ["N", 0.5229, 0.0513, 0.6794], ["O", 0.9887, 0.7621, 0.5088], ["Y", 0.7795, 0.2073, 0.769], ["Y", 0.963, 0.3563, 0.6383], ["Zn", 0.4776, 0.5742, 0.7881], ["Zn", 0.1212, 0.3471, 0.7362], ["Y", 0.5486, 0.1743, 0.7272], ["Zn", 0.3305, 0.1945, 0.8799], ["Y", 0.0689, 0.681, 0.6433], ["Y", 0.7074, 0.5311, 0.7522], ["Zn", 0.8975, 0.0837, 0.6176], ["O", 0.8302, 0.4122, 0.6717], ["O", 0.3926, 0.7364, 0.9599], ["N", 0.2458, 0.9495, 0.9496], ["O", 0.4423, 0.0644, 0.5981], ["O", 0.7254, 0.1826, 0.711], ["O", 0.7436, 0.3019, 0.5385], ["Zn", 0.561, 0.0966, 0.6321], ["Y", 0.4206, 0.4212, 0.7284], ["O", 0.7507, 0.4706, 0.952], ["Zn", 0.1119, 0.1174, 0.6617], ["O", 0.8318, 0.6483, 0.4605], ["N", 0.6142, 0.7281, 0.486], ["N", 0.0802, 0.3565, 0.6869], ["O", 0.1767, 0.1282, 0.5694], ["Y", 0.6627, 0.4626, 0.8545], ["O", 0.5613, 0.4863, 0.9025], ["Y", 0.8243, 0.1843, 0.5081], ["Zn", 0.4411, 0.9191, 0.5825], ["Zn", 0.5568, 0.7987, 0.4487], ["O", 0.8221, 0.4, 0.8745], ["Y", 0.5305, 0.7184, 0.6248], ["N", 0.3364, 0.3457, 0.8828], ["Zn", 0.2596, 0.8093, 0.9654], ["O", 0.9436, 0.8154, 0.9769], ["Y", 0.8967, 0.8929, 0.7815], ["O", 0.4958, 0.4424, 0.8218], ["Zn", 0.9881, 0.0584, 0.7297], ["Y", 0.3543, 0.8457, 0.495], ["N", 0.1468, 0.2024, 0.8005], ["Zn", 0.0056, 0.1585, 0.7932], ["O", 0.5997, 0.2699, 0.8772], ["Y", 0.864, 0.0053, 0.9109], ["Zn", 0.7203, 0.3337, 0.6953], ["Zn", 0.8332, 0.7326, 0.8722], ["N", 0.8869, 0.8281, 0.7255], ["Zn", 0.1463, 0.4713, 0.6654], ["O", 0.1901, 0.2194, 0.4661], ["Zn", 0.8167, 0.9842, 0.5493], ["O", 0.5373, 0.2073, 0.5218], ["Zn", 0.1041, 0.8504, 0.4927], ["O", 0.8019, 0.7785, 0.8156], ["N", 0.6099, 0.0652, 0.4425], ["Y", 0.584, 0.1328, 0.9133], ["N", 0.4139, 0.303, 0.5949], ["Zn", 0.5492, 0.6422, 0.8898], ["N", 0.1136, 0.659, 0.7512], ["O", 0.7188, 0.6267, 0.7059], ["N", 0.2499, 0.8533, 0.741], ["Zn", 0.3915, 0.4298, 0.9545], ["O", 0.3665, 0.4074, 0.6729], ["O", 0.997, 0.21, 0.505], ["Zn", 0.3787, 0.5572, 0.6563], ["O", 0.5793, 0.4946, 0.4604], ["N", 0.6324, 0.2208, 0.6138], ["N", 0.7999, 0.8367, 0.5502], ["Zn", 0.1488, 0.7952, 0.7761], ["Zn", 0.3798, 0.3773, 0.4853], ["N", 0.2084, 0.8803, 0.5293], ["N", 0.0228, 0.3957, 0.7702], ["Zn", 0.381, 0.6668, 0.568], ["O", 0.7736, 0.9837, 0.9585], ["Y", 0.3109, 0.1959, 0.7729], ["O", 0.9487, 0.5563, 0.5388], ["O", 0.4598, 0.287, 0.7628], ["O", 0.7328, 0.0356, 0.5049], ["N", 0.1039, 0.1459, 0.9654], ["Y", 0.1244, 0.5217, 0.5663], ["Zn", 0.7585, 0.2201, 0.5856], ["O", 0.7228, 0.259, 0.4683], ["O", 0.8848, 0.5837, 0.7569], ["Y", 0.0254, 0.2158, 0.566], ["O", 0.2953, 0.9138, 0.8604], ["N", 0.1917, 0.1241, 0.8904], ["Y", 0.247, 0.5951, 0.4736], ["N", 0.6511, 0.6756, 0.9706], ["N", 0.9048, 0.0714, 0.7684], ["O", 0.3428, 0.5723, 0.755], ["Zn", 0.1919, 0.0061, 0.5483], ["Y", 0.8252, 0.4525, 0.556], ["Y", 0.7936, 0.2299, 0.8641], ["Zn", 0.3116, 0.7764, 0.6458], ["N", 0.8673, 0.1121, 0.5672], ["N", 0.4974, 0.3294, 0.9542], ["O", 0.4384, 0.0712, 0.8905], ["O", 0.5653, 0.3316, 0.6965], ["O", 0.9734, 0.5506, 0.8248], ["O", 0.7416, 0.5437, 0.8091], ["Y", 0.6142, 0.8244, 0.5392], ["Zn", 0.9742, 0.6994, 0.7278], ["O", 0.4705, 0.9107, 0.5306], ["Zn", 0.0445, 0.5494, 0.7768], ["Y", 0.9207, 0.7062, 0.5679], ["N", 0.5237, 0.7049, 0.8094], ["Zn", 0.9153, 0.9216, 0.6851], ["O", 0.2137, 0.7196, 0.8233], ["Y", 0.1066, 0.3594, 0.4914], ["Zn", 0.5536, 0.9254, 0.7009], ["O", 0.2173, 0.7724, 0.4626], ["N", 0.2612, 0.1562, 0.6606], ["O", 0.4569, 0.4282, 0.5223], ["O", 0.2217, 0.5939, 0.6643], ["N", 0.2121, 0.4796, 0.8245], ["Y", 0.0657, 0.2417, 0.9144], ["O", 0.2681, 0.3185, 0.7346], ["O", 0.0149, 0.1848, 0.6276], ["Zn", 0.7283, 0.9783, 0.4556], ["Y", 0.3749, 0.7725, 0.8369], ["Y", 0.9352, 0.4579, 0.7177], ["Zn", 0.3168, 0.9854, 0.9067], ["O", 0.4118, 0.6825, 0.8832], ["O", 0.5952, 0.8711, 0.597], ["Y", 0.3108, 0.1675, 0.6037], ["Zn", 0.7034, 0.5997, 0.4775], ["O", 0.171, 0.7056, 0.9006], ["Zn", 0.7422, 0.0891, 0.6745], ["N", 0.7888, 0.5758, 0.5948], ["Y", 0.012, 0.7526, 0.9265], ["O", 0.9918, 0.4429, 0.4572], ["O", 0.2545, 0.421, 0.4631], ["Zn", 0.1235, 0.0218, 0.9263], ["Zn", 0.3484, 0.4315, 0.8398], ["N", 0.3494, 0.7949, 0.5972], ["O", 0.5418, 0.5428, 0.7408], ["Y", 0.1199, 0.8471, 0.8567], ["Y", 0.7799, 0.8154, 0.9649], ["Zn", 0.2113, 0.7939, 0.5721], ["Zn", 0.3703, 0.0809, 0.6839], ["O", 0.3839, 0.0817, 0.738]]}, "definitions": "The barrier for holes is the channel's valence edge less the insulator's, and that for electrons is the insulator's conduction edge less the channel's. By our own rule, the glass's valence edge passes over one filled level for every 20 anions, which in oxides usually puts it 0.2 to 0.7 eV under the highest, and with nitrogen can put it further. Its conduction edge passes over up to as many empty levels that are spread over fewer than ten atoms.", "notes_on_the_results": {"caveats": ["The channel has next to no gap in this calculation, and any that the real one has would lower the barrier for electrons."]}, "run_times": ["r²SCAN and HSE06 on the channel's crystal in our DFT code (8 atoms): 296 s on 16 vCPUs (Intel Xeon).", "melt, quench and vibrations of the glass with PET-MAD, 6 runs (123 atoms): 1,977 to 2,168 s each on 4 vCPUs (AMD EPYC).", "r²SCAN relaxation of the glass in our DFT code, 6 runs (123 atoms): 264 to 747 s each on 16 vCPUs (AMD EPYC, Intel Xeon).", "levels of the glass in our DFT code, once with HSE06 and twice with dielectric-dependent PBE0, 6 runs (123 atoms): 520 to 1,004 s each on 16 vCPUs (AMD EPYC, Intel Xeon).", "melt and quench of the insulator on the channel with PET-MAD, 10 runs (303 atoms): 586 to 1,377 s each on 16 vCPUs (AMD EPYC, Intel Xeon).", "r²SCAN relaxation of the stack in our DFT code, 10 runs (303 atoms): 472 to 1,339 s each on 16 vCPUs (AMD EPYC, Intel Xeon)."]}